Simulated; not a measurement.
{"formula": "MgZr2Au3", "space_group": "P4/mmm", "property": "relaxed structure and formation energy", "method": {"name": "r²SCAN", "program": "our DFT code", "known_error": "On alloys and other crystals with few anions or none in our tests, it missed measured formation enthalpies by 0.05 eV per atom and volumes by 1.5% on average. Its competing phases and elements may have used any of our builds. Put on one zero, their energies agreed within 0.13 meV per atom in nine of ten, but about one magnetic run in fifty ended in another state."}, "notes": ["A learned potential took the relaxation's first steps, and DFT finished it. No distortion of lower symmetry was looked for, except any that an order of spins or orbitals brings, so the crystal may be unstable against one.", "The values with spin–orbit coupling rest on a further run, with no atom moved and the spins started along c. All the others leave it out. In our tests on six compounds, our DFT code and VASP differed by 0.01 eV per atom on average in the coupling's effect on the formation energy.", "The hull is built from a list of measured and predicted phases of these elements, in the same method. Most of those were relaxed by a learned potential and then loosely by DFT, which in a few left the potential's cell as it was.", "In our tests the cohesive energies of 22 transition metals missed by 0.4 eV per atom on average, and a compound carries its elements' errors in proportion.", "The states at the Fermi level are averaged over about 0.1 eV.", "A label such as Au1 counts that element's sites, in the structure's order.", "The formation energy is relative to hcp Mg, ω-Zr (lower in r²SCAN than its usual form) and fcc Au.", "Our list of phases has no other structure of this formula, so none was compared."], "caution": "Some of these results are doubtful; see the notes after them.", "values": {"formation_energy_eV_per_atom": -0.569, "energy_above_hull_meV_per_atom": 59, "cohesive_energy_eV_per_atom": 4.46, "band_gap_eV": 0.0, "states_at_fermi_level_per_eV_per_atom": 0.55, "unenhanced_sommerfeld_coefficient_mJ_per_K2_per_mol_of_atoms": 1.29, "density_g_per_cm3": 11.61, "volume_Å3_per_atom": 19.01, "magnetic_order": "antiferromagnetic", "kind_of_order_is_decided_in_this_method": true, "net_moment_μB_per_formula_unit": 0.0, "formation_energy_with_spin_orbit_eV_per_atom": -0.597, "band_gap_with_spin_orbit_eV": 0.0, "states_at_fermi_level_with_spin_orbit_per_eV_per_atom": 0.55, "dimensions_of_bonding": 3, "is_polar": false, "nearest_neighbours_Å": {"Mg–Au": 2.84, "Zr–Au": 2.97}, "neighbours": {"Mg": "8 Au at 2.84 Å and 4 Mg at 3.17 Å [distorted cuboctahedron]", "Zr": "8 Au (4 at 2.97 and 4 at 2.99 Å) and 4 Zr at 3.17 Å [cuboctahedron]", "Au1": "8 Zr at 2.99 Å and 4 Au at 3.17 Å [cuboctahedron]", "Au2": "4 Mg at 2.84 Å, 4 Zr at 2.97 Å and 4 Au at 3.17 Å"}, "shortest_distances_of_other_pairs_Å": {"Mg–Zr": 3.68}, "lowest_mixture_of_other_formulas": [{"formula": "MgZrAu2", "space_group": "Fm-3m", "share_of_atoms": 0.667, "formation_energy_eV_per_atom": -0.644, "structure_is_from": "the Materials Project"}, {"formula": "ZrAu", "space_group": "P4/nmm", "share_of_atoms": 0.333, "formation_energy_eV_per_atom": -0.599, "structure_is_by_analogy": true}], "energy_above_that_mixture_meV_per_atom": 59}, "structure": {"cell": {"a": 3.175, "c": 11.313}, "sites": [["Mg", "1a", 0, 0, 0], ["Zr", "2g", 0, 0, 0.3251], ["Au", "1d", 0.5, 0.5, 0.5], ["Au", "2h", 0.5, 0.5, 0.1539]], "relaxed_in": "r²SCAN", "before_relaxation": {"source": "a calculated one from the Alexandria database", "space_group": "P4/mmm", "cell": {"a": 3.226, "c": 11.161}, "sites": [["Mg", "1a", 0, 0, 0], ["Zr", "2g", 0, 0, 0.3266], ["Au", "1d", 0.5, 0.5, 0.5], ["Au", "2h", 0.5, 0.5, 0.1542]]}}, "notes_on_the_results": {"notes": ["DFT often gives a metal weak moments that the real one lacks, so this one's may not be real."]}, "run_times": {"relaxation_and_ground_state": ["The learned potential PET-MAD, first guess at the structure, which DFT may not use (6 atoms): 10 s on 4 vCPUs (AMD EPYC).", "Our DFT code, r²SCAN single point, 17 runs: from 7 s (6 atoms, 256 k-points, light settings) to 31 s (12 atoms, 128 k-points, spin-polarised, light settings) on 4 vCPUs (AMD EPYC), summing to 5.4 min.", "Our DFT code, r²SCAN single point, 2 runs (spin-polarised): 23 s (12 atoms, 484 k-points) and 30 s (24 atoms, 64 k-points, light settings) on 16 vCPUs (AMD EPYC).", "Our DFT code, r²SCAN relaxation, 3 runs (spin-polarised, 4 steps): from 12 s (6 atoms, 324 k-points) to 32 s (12 atoms, 484 k-points) on 16 vCPUs (AMD EPYC), summing to 61 s.", "Our DFT code, r²SCAN single point with band energies (12 atoms, 484 k-points, bands at 120 k-points, spin-polarised): 32 s on 16 vCPUs (AMD EPYC).", "Our DFT code, r²SCAN single point with density of states (12 atoms, 98 k-points, 784-point k-mesh for the density of states, spin-polarised): 18 s on 16 vCPUs (AMD EPYC).", "Our DFT code, r²SCAN+SOC single point with density of states (12 atoms, 98 k-points, 784-point k-mesh for the density of states): 52 s on 16 vCPUs (AMD EPYC).", "Together these used 80 vCPU-minutes."]}}